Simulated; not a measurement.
{"formula": "CaNi2RuGa4", "space_group": "R-3m", "property": "optical response and colour of a metal", "method": {"name": "r²SCAN", "program": "dft", "known_error": "In our tests on 21 metals, its reflectance near 633 nm missed the measured one by 4 percentage points in the median, but by 19 to 28 in copper, TiN and AuAl₂, and in an earlier test by 38 in VN."}, "notes": ["The spectrum is that of independent particles, without local fields or spin–orbit coupling. The free electrons' damping isn't calculated, but taken as 0.1 eV. The transitions between bands are smeared by 0.1 eV, and their lifetimes, which would smooth peaks and dips, are left out.", "A reflectance is a flat surface's at normal incidence, and the colour is that of its mirror reflection in daylight. They and ε are means over polarisations. The film is free-standing and has that mean ε, and the sunlight is AM1.5G. The sphere is far smaller than the wavelength, and a value for a range is a mean over photon energy.", "The lowest plasmon is taken as the first energy at which ε₁ rises through zero with an ε₂ under 2, or under 5 if that zero is sharp. The strongest peak of energy loss can lie far higher. Over 8 eV ε₁ often grazes zero, so the plasmon can be many eV wide, and another zero could have counted. Its energy hasn't been tested against measurement."], "values": {"unscreened_plasma_energy_of_free_electrons_eV": 3.93, "least_unscreened_plasma_energy_over_polarisations_eV": 1.87, "polarisation_of_plasmon_and_onset": "across c", "lowest_plasmon_eV": 14.34, "interband_onset_eV": null, "reflectance_percent": {"450 nm": 44, "550 nm": 51, "633 nm": 60, "650 nm": 61}, "permittivity_at_633_nm": {"ε1": -5.8, "ε2": 19}, "interband_ε2": {"0.5 eV": 26, "0.75 eV": 33, "1 eV": 16, "1.25 eV": 18, "1.5 eV": 27, "2 eV": 17, "3 eV": 8.0, "5 eV": 9.1}, "plasmonic_quality_−ε1/ε2_at_633_nm": 0.31, "colour_CIELAB": {"L*": 78, "a*": 2, "b*": 8, "C*": 8}, "sunlight_absorbed_by_an_opaque_piece_percent": 46, "daylight_through_a_10_nm_film_percent": 30, "width_of_hyperbolic_range_eV": 0.0, "absorption_of_a_small_sphere_in_water_um2_per_um3": {"400 to 700 nm": 21, "700 to 1350 nm": 5.0}, "mean_interband_ε2_from_800_to_2500_nm": 24}, "structure": {"cell": {"a": 4.057, "c": 27.236}, "sites": [["Ca", "3a", 0, 0, 0], ["Ni", "6c", 0, 0, 0.2291], ["Ru", "3b", 0, 0, 0.5], ["Ga", "6c", 0, 0, 0.131], ["Ga", "6c", 0, 0, 0.406]], "relaxed_in": "r²SCAN", "starting_structure": "a calculated one from the Alexandria database"}, "ground_state": {"method": "r²SCAN", "program": "dft", "energy_above_hull_meV_per_atom": 75, "magnetic_order": "none"}, "notes_on_the_results": {"notes": ["The free electrons' plasma energy is 3.93 eV (4.6 across c and 1.9 along c). The plasmon is given for light polarised across c, where the crystal conducts best. That polarisation's ε₁ first rises through zero at 1.07 eV, but with an ε₂ of 22 that is too damped to count as a plasmon. The lowest zero that is sharp, or has little loss, is the plasmon at 14.34 eV.", "Up to 8 eV, the mean ε₂ of the transitions between bands has a local peak of 26 at 1.6 eV. For light polarised across c, the ε₂ of the transitions between bands is already over 1 at 0.3 eV, the lowest energy that is looked at, so no onset is given. A clear window, in which it stays under 1 just above the plasmon, is looked for only where the plasmon lies under 5 eV.", "At 633 nm, by axis, ε is −9.1 + 18i across c and 0.90 + 21i along c. Depending on the polarisation, it reflects 64% across c and 54% along c, a contrast of 10 points.", "The absorption of a small sphere of it in water has no strong, clear peak between 0.5 and 5 eV, but rises to 48 μm² per μm³ by 5 eV. The sphere's plasmon needs ε₁ near −3.5 and a small ε₂.", "From 2.22 eV to 3.19 eV, ε₁ is negative for one polarisation and positive for another, and that is the widest of several such stretches. But to count as hyperbolic it has to be larger in size than ε₂ in both, and no such range is 0.05 eV wide. Within that stretch it comes nearest at 2.72 eV, where ε is −4.1 + 9.6i across c and 3.0 + 7.2i along c."]}, "run_times": {"this_property": ["r²SCAN single point with independent-particle optics (8 atoms, 578 k-points, 289-point k-mesh for the optics, 119 bands, k·p interpolation between the k-points): 61 s on 4 vCPUs (AMD EPYC)."]}}